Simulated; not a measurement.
{"formula": "K2Cu(SeO4)2·6H2O", "space_group": "P2_1/c", "property": "effective masses", "method": {"name": "r²SCAN without spin–orbit coupling or phonons, as the bare bands' conductivity masses, averaged over each edge's carriers at 300 K", "program": "The DFT code and BoltzTraP2 26.3.1"}, "notes": ["A carrier's mass is the harmonic mean over directions.", "The distance to the next band is the least at one k-point, among the states within 0.1 eV of the edge.", "A density-of-states mass is that of one band with both spins which would hold as many carriers.", "The moments are held in their order, which a real crystal may have lost at 300 K. Another order, even of nearly the same energy, can halve or double a heavy mass.", "Values are capped at 50 mₑ. A heavier mass is only rough, and the interpolation's noise can make it far too light.", "Coordinates of k are in the reciprocal axes of the conventional cell.", "The remaining notes are on the crystal's structure and ground state.", "r²SCAN can choose the wrong magnetic order, or give one to a crystal that really has none."], "caution": "Some of these results are doubtful; see the notes after them.", "values": {"electron_mass_mₑ": "over 50", "electron_masses_by_direction_mₑ": {"at 4° from a": 43, "at 4° from the normal to the ab plane": "over 50", "along b": "over 50"}, "electron_density_of_states_mass_mₑ": 15, "effective_density_of_conduction_states_at_300_K_per_cm3": 1.4e+21, "conduction_bottom_at": "zone-boundary point k = (0, 0, 0.5)", "distance_to_the_next_conduction_band_of_its_spin_eV": 0.0, "distance_to_the_conduction_bottom_of_the_other_spin_eV": 1.8, "hole_mass_mₑ": "over 50", "hole_masses_by_direction_mₑ": {"along b": "over 50", "at 9° from [10−1]": "over 50", "at 21° from the normal to the bc plane": "over 50"}, "hole_density_of_states_mass_mₑ": 16, "effective_density_of_valence_states_at_300_K_per_cm3": 1.6e+21, "valence_top_at": "zone-boundary point k = (0.5, 0, 0)", "distance_to_the_next_valence_band_of_its_spin_eV": 0.0, "distance_to_the_valence_top_of_the_other_spin_eV": 0.67}, "structure": {"cell": {"a": 6.344, "b": 12.225, "c": 9.08, "beta": 102.75}, "sites": [["K", "4e", 0.3478, 0.1634, 0.6478], ["Cu", "2a", 0, 0, 0], ["H", "4e", 0.0078, 0.1859, 0.8714], ["H", "4e", 0.0765, 0.5979, 0.7562], ["H", "4e", 0.1181, 0.1293, 0.268], ["H", "4e", 0.3279, 0.0887, 0.2231], ["H", "4e", 0.3077, 0.5546, 0.3858], ["H", "4e", 0.3156, 0.6355, 0.5222], ["Se", "4e", 0.2638, 0.6373, 0.0739], ["O", "4e", 0.0194, 0.6781, 0.0855], ["O", "4e", 0.0325, 0.1107, 0.8391], ["O", "4e", 0.1875, 0.1221, 0.1827], ["O", "4e", 0.2555, 0.5718, 0.9148], ["O", "4e", 0.2779, 0.5596, 0.4879], ["O", "4e", 0.368, 0.5555, 0.2156], ["O", "4e", 0.4233, 0.7449, 0.0815]], "relaxed_in": "r²SCAN", "starting_structure": "a measured one from the Crystallography Open Database"}, "ground_state": {"method": "r²SCAN", "program": "dft", "energy_above_hull_meV_per_atom": 0, "magnetic_order": "ferromagnetic", "kind_of_order_is_decided_in_this_method": false}, "notes_on_the_results": {"notes": ["Electrons, whose edge lies at the zone-boundary point k = (0, 0, 0.5): 42.7 mₑ at 4° from a, 200 at 4° from the normal to the ab plane and 880 along b, with a harmonic mean of 100. Their density-of-states mass, that of one band with both spins which would hold as many carriers as all their valleys do, is 14.9 mₑ. Two bands of one spin meet at the edge, to within 5 meV. The other spin's edge lies about 1.80 eV higher.", "Holes, whose edge lies at the zone-boundary point k = (0.5, 0, 0): 110 mₑ along b, 190 at 9° from [10−1] and 300 at 21° from the normal to the bc plane, with a harmonic mean of 170. Their density-of-states mass, that of one band with both spins which would hold as many carriers as all their valleys do, is 15.6 mₑ. At the edge's own wavevector, the next band of its spin lies 0.03 eV lower. Among the states within 0.1 eV of the edge, that vertical distance falls to zero. The other spin's edge lies about 0.67 eV lower.", "HSE06 puts the conduction bottom at Γ, so the electrons' masses may differ from these.", "The gap of these bands, 1.48 eV, is well under HSE06's, 4.60, but HSE06 can overstate the gaps of such compounds, so either may be the nearer.", "The interpolation failed our checks on a uniform k-mesh of 90 points, so these masses are from one of 216, with any finer points near the band edges.", "The remaining notes are on the crystal's structure and ground state.", "The magnetic order is undecided, since the lowest states are too close to rank with confidence.", "Without a U, the gap in r²SCAN of a compound with moments on an open d shell can be several times too narrow."], "on_the_method": {"known_error": "We have no test on magnets or on bands as narrow as its electrons' and holes', whose masses depend strongly on the functional, and whose real carriers often hop as small polarons."}}, "run_times": {"this_property": ["r²SCAN single point with band energies, 9 runs (62 atoms, 72 k-points, spin-polarised): from 47 s (bands at 1 k-point) to 6.4 min (bands at 320 k-points) on 16 vCPUs, summing to 30 min.", "BoltzTraP2, band interpolation and Boltzmann transport, 2 runs (62 atoms, 4 bands): 2 s (32 irreducible k-points) and 3 s (91 irreducible k-points) on 4 vCPUs (AMD EPYC).", "Together these used 7.9 vCPU-hours."]}}